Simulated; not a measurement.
{"material": "amorphous SiO₂/largely crystalline HfO₂ with an oxide layer of 50% Bi and 50% Sc, at 3.6×10¹⁴ cations/cm²", "family": "thinner and thicker dipole layers between amorphous silica and largely crystalline hafnia", "design": {"dopant": "Sc", "codopant": "Bi", "share": 50, "cations": 4}, "added_cations_1e14_per_cm2": {"Bi": 1.81, "Sc": 1.81}, "method": "Learned potentials made this structure. NEP89 quenched the two films, and PET-MAD relaxed them, and then, with every mass set to 25 u, melted the middle of the stack at 5000 K, held it at 3200 K for 4.5 ps, cooled it to 1400 K in 9 ps and then to 100 K, and relaxed it. r²SCAN at 500 eV (PAW, Γ point, dipole correction) then relaxed it for up to 12 steps, towards 0.12 eV/Å. Atoms tagged 0 stayed where the potentials put them, and those tagged 2 moved as one body. The undoped stacks' and crystalline oxides' values were calculated beforehand in the DFT code, with the same PAW files. A threshold shift is the vacuum step of a blank, which is the same stack with a layer of HfO₂, less this stack's. The blank's layer has as many cations as this one. What HSE06 adds to the blank is taken from a blank with eight. No cell was tested for whether bonds still join the silica to the hafnia.", "check_against_measurements": "At this dose the method failed its check. With La, Al and Y, mean shifts from the blank were 0.165 V off, where predicting no shift gives 0.166, though the three came out in the measured order. From the stack with no layer, which wasn't the check's zero, they were 0.05 V off. The measured values were interpolated or scaled from other doses, and the other elements and quantities are unchecked at this one. No measured shift was compared for Bi. Measured with Sc alone, in other stacks: −0.05 V for a whole film of its oxide, with fixed charge taken out (Adachi et al., ECS Transactions 11(4), 157, 2007).", "limits": "There is no silicon channel, gate metal or fixed charge, and the layer was put at the interface by hand. The potentials have no explicit long-range electrostatics. PET-MAD's energies favour large dipoles more than r²SCAN's do, so it probably exaggerates differences between layers. The slab's free faces can set its gap. The melt's height is fixed by an assumed volume for each oxide, which the added thickness mostly repeats.", "note": "This is one small glass. Its step scatters from glass to glass by 0.6 to 1.2 V, depending on the layer, so only the mean of many is a prediction. A state's shares are as the DFT code divides it among the atoms, and another division would give other shares.", "zero_of_the_shifts": "The blank only adds HfO₂ to HfO₂, which should shift nothing, yet its vacuum step lies 0.21 ± 0.05 V from that of the stack with no layer, for an unknown cause. So the zero of these shifts is unsure by about that much, and those from the blank were mostly more negative than the measured ones.", "threshold_shift_of_all_cells_V": {"mean": -0.332, "standard_error": 0.062, "cells": 126, "mean_from_the_stack_with_no_layer": -0.119}, "r2SCAN": {"vacuum_step_hafnia_less_silica_eV": -1.559, "slab_gap_eV": 3.607, "highest_filled_state_shares": {"O": 0.95, "Si": 0.0, "Hf": 0.05, "Bi": 0.0, "Sc": 0.0}, "lowest_empty_state_shares": {"O": 0.44, "Si": 0.0, "Hf": 0.4, "Bi": 0.16, "Sc": 0.0}, "threshold_shift_V": -0.335, "largest_force_left_eV_per_angstrom": 0.11, "dopants": {"Bi": {"effective_coordination_number": 3.23, "oxygen_bond_angstrom": 2.157, "share_of_its_oxygens_on_Si": 0.0, "share_of_its_oxygens_on_Hf": 1.0}, "Sc": {"effective_coordination_number": 3.61, "oxygen_bond_angstrom": 2.019, "share_of_its_oxygens_on_Si": 0.38, "share_of_its_oxygens_on_Hf": 0.75}}, "Si_O_Si_bridges": 42, "oxygens_on_one_Si": 12, "O_O_bonds": 0}, "structure_from_the_learned_potentials": {"cell_angstrom": [10.5, 10.5, 28.0], "elements": "O O O Si O Si O Si O O O Si Si O Si O Si O O Si O O O Si Si O O O Si Si O Si O Si O Si O Si O Si O O Si O Si O O O O Si O O O O O O O O O O Si O Si O Si O O O O O Si O O O O O Hf O Hf Hf Hf Hf O O O O Hf O O Hf O O Hf O O Hf O O Hf O O O Hf O O O O Hf O Hf Hf O O O Hf O Hf O Hf O Hf O O Hf O O O O O O O O O O Hf Hf O Hf O Hf O O Hf O O Bi O Sc O Bi O O O Sc", "tags": "0001011001011100000101101101110001101010100110110100101011000011010100011111211122112121222222122211211121212212221112121112222121121121221221121111111111", "positions_angstrom": [[5.747, 2.725, 7.71], [1.735, 3.892, 5.741], [0.318, 4.396, 7.888], [6.241, 3.039, 9.209], [6.294, 5.914, 7.57], [3.496, 3.599, 10.768], [10.25, 5.035, 10.182], [0.259, 4.372, 6.26], [9.318, 0.576, 5.48], [6.674, 4.491, 15.179], [5.131, 6.697, 5.474], [1.28, 0.228, 13.698], [1.045, 4.873, 9.234], [8.622, 5.632, 12.169], [8.843, 1.992, 6.14], [10.344, 5.91, 5.857], [7.461, 5.685, 8.672], [9.013, 8.357, 6.12], [1.593, 8.544, 7.844], [6.905, 8.227, 10.579], [6.5, 4.325, 5.519], [5.487, 8.734, 10.001], [0.38, 1.038, 12.608], [5.953, 2.95, 6.121], [1.596, 7.87, 9.332], [7.041, 7.838, 12.147], [3.918, 0.04, 8.707], [0.53, 8.119, 10.486], [5.566, 4.504, 14.008], [4.2, 8.93, 9.074], [9.634, 3.344, 5.65], [9.035, 6.769, 6.322], [1.346, 0.962, 8.512], [9.974, 4.904, 11.748], [3.42, 2.157, 11.526], [6.416, 5.857, 5.941], [8.051, 5.552, 17.475], [2.049, 9.017, 6.361], [6.809, 1.719, 9.956], [10.226, 0.905, 8.543], [7.249, 6.796, 9.857], [4.352, 7.884, 7.813], [3.193, 3.701, 6.469], [1.773, 6.286, 9.023], [7.493, 6.495, 12.935], [0.735, 9.336, 5.504], [2.985, 8.415, 10.006], [3.425, 4.703, 11.947], [9.304, 1.963, 7.709], [7.114, 0.603, 11.105], [8.743, 6.346, 7.894], [9.842, 10.011, 7.816], [0.71, 5.669, 12.491], [4.4, 3.028, 5.556], [8.029, 6.901, 14.433], [3.531, 5.275, 6.95], [4.95, 3.667, 9.993], [2.173, 3.849, 9.832], [7.236, 1.981, 5.805], [2.794, 10.474, 6.469], [9.833, 9.723, 6.216], [7.792, 6.409, 5.366], [9.776, 1.711, 11.667], [5.414, 2.924, 13.53], [3.943, 6.858, 6.577], [9.877, 1.238, 10.117], [7.516, 4.09, 8.989], [7.779, 10.196, 14.92], [2.828, 7.73, 5.763], [3.059, 2.506, 7.592], [2.815, 0.906, 7.821], [7.687, 9.691, 10.511], [8.243, 1.267, 12.154], [0.35, 5.222, 18.203], [2.254, 8.228, 18.975], [2.478, 6.411, 17.092], [0.466, 5.532, 22.203], [0.525, 2.051, 17.028], [0.562, 7.145, 18.195], [0.17, 0.975, 18.617], [2.217, 8.196, 21.099], [7.465, 5.532, 22.203], [2.522, 1.249, 14.296], [6.175, 5.515, 12.897], [7.466, 6.785, 20.62], [5.61, 8.545, 19.03], [9.215, 8.196, 21.102], [5.861, 2.899, 18.971], [7.464, 4.061, 20.816], [5.712, 2.945, 21.105], [0.464, 9.311, 20.816], [9.214, 4.384, 22.631], [7.467, 0.28, 22.209], [7.463, 1.534, 20.628], [5.514, 7.788, 14.999], [0.465, 0.279, 22.21], [5.72, 9.633, 22.631], [2.215, 4.382, 22.633], [2.348, 5.113, 13.549], [8.864, 0.123, 18.444], [7.468, 9.313, 20.812], [4.16, 5.127, 14.595], [6.919, 6.289, 16.112], [2.182, 9.642, 12.942], [5.71, 1.577, 22.582], [10.435, 7.878, 16.479], [2.213, 6.825, 22.571], [9.417, 8.831, 15.05], [5.715, 6.827, 22.573], [3.964, 5.532, 22.201], [4.328, 1.268, 13.027], [3.962, 4.059, 20.813], [9.213, 9.631, 22.634], [9.217, 1.575, 22.582], [2.097, 2.447, 15.935], [10.047, 8.339, 13.317], [5.99, 9.548, 15.822], [2.212, 1.572, 22.584], [7.563, 8.999, 18.548], [5.712, 4.386, 22.627], [3.645, 9.549, 18.554], [9.31, 8.057, 19.002], [6.315, 0.058, 17.66], [2.213, 2.942, 21.108], [0.465, 6.784, 20.618], [3.965, 6.785, 20.618], [2.218, 9.63, 22.629], [5.793, 0.421, 12.03], [9.218, 6.825, 22.575], [2.124, 0.361, 18.457], [5.078, 6.148, 16.956], [0.465, 1.532, 20.626], [2.431, 7.032, 14.065], [7.507, 8.285, 16.7], [9.213, 2.944, 21.107], [3.691, 7.159, 15.67], [3.962, 1.533, 20.626], [5.718, 8.196, 21.099], [7.661, 2.213, 16.4], [3.967, 0.279, 22.209], [3.97, 9.312, 20.815], [9.216, 2.699, 18.871], [7.288, 1.788, 18.31], [0.465, 4.059, 20.816], [3.956, 9.049, 16.642], [9.515, 4.122, 17.077], [3.386, 3.312, 17.038], [7.165, 1.612, 14.635], [1.461, 3.883, 14.832], [3.806, 5.029, 18.213], [5.347, 0.665, 14.808], [9.884, 3.298, 12.022], [0.334, 10.341, 14.953], [1.145, 7.957, 12.388]]}, "structure_after_r2SCAN": {"cell_angstrom": [10.5, 10.5, 28.0], "elements": "O O O Si O Si O Si O O O Si Si O Si O Si O O Si O O O Si Si O O O Si Si O Si O Si O Si O Si O Si O O Si O Si O O O O Si O O O O O O O O O O Si O Si O Si O O O O O Si O O O O O Hf O Hf Hf Hf Hf O O O O Hf O O Hf O O Hf O O Hf O O Hf O O O Hf O O O O Hf O Hf Hf O O O Hf O Hf O Hf O Hf O O Hf O O O O O O O O O O Hf Hf O Hf O Hf O O Hf O O Bi O Sc O Bi O O O Sc", "tags": "0001011001011100000101101101110001101010100110110100101011000011010100011111211122112121222222122211211121212212221112121112222121121121221221121111111111", "positions_angstrom": [[5.747, 2.725, 7.71], [1.735, 3.892, 5.741], [0.318, 4.396, 7.888], [6.241, 3.038, 9.206], [6.294, 5.914, 7.57], [3.468, 3.511, 10.713], [10.265, 5.031, 10.154], [0.259, 4.372, 6.26], [9.318, 0.576, 5.48], [6.609, 4.34, 15.018], [5.131, 6.697, 5.474], [1.212, 0.147, 13.673], [1.062, 4.867, 9.217], [8.503, 5.55, 12.01], [8.843, 1.992, 6.14], [10.344, 5.91, 5.857], [7.461, 5.685, 8.672], [9.013, 8.357, 6.12], [1.593, 8.544, 7.844], [6.882, 8.222, 10.561], [6.5, 4.325, 5.519], [5.484, 8.758, 9.975], [0.284, 0.999, 12.646], [5.953, 2.95, 6.121], [1.602, 7.853, 9.317], [6.938, 7.783, 12.118], [3.918, 0.04, 8.707], [0.503, 8.08, 10.435], [5.465, 4.379, 13.882], [4.187, 8.933, 9.063], [9.634, 3.344, 5.65], [9.035, 6.769, 6.322], [1.346, 0.962, 8.512], [9.906, 4.874, 11.693], [3.378, 2.031, 11.386], [6.416, 5.857, 5.941], [8.053, 5.347, 17.307], [2.049, 9.017, 6.361], [6.809, 1.695, 9.919], [10.226, 0.905, 8.543], [7.236, 6.809, 9.83], [4.352, 7.884, 7.813], [3.193, 3.701, 6.469], [1.814, 6.27, 9.023], [7.388, 6.392, 12.823], [0.735, 9.336, 5.504], [2.98, 8.411, 10.001], [3.322, 4.565, 11.927], [9.304, 1.963, 7.709], [7.092, 0.579, 11.068], [8.743, 6.346, 7.894], [9.842, 10.011, 7.816], [0.593, 5.634, 12.502], [4.4, 3.028, 5.556], [7.996, 6.74, 14.302], [3.531, 5.275, 6.95], [4.944, 3.644, 9.993], [2.167, 3.806, 9.77], [7.236, 1.981, 5.805], [2.794, 10.474, 6.469], [9.833, 9.723, 6.216], [7.792, 6.409, 5.366], [9.737, 1.69, 11.659], [5.261, 2.808, 13.417], [3.943, 6.858, 6.577], [9.862, 1.202, 10.119], [7.516, 4.09, 8.989], [7.71, 10.056, 14.762], [2.828, 7.73, 5.763], [3.059, 2.506, 7.592], [2.815, 0.906, 7.821], [7.7, 9.667, 10.512], [8.19, 1.27, 12.135], [0.327, 4.972, 17.961], [2.208, 7.981, 18.796], [2.459, 6.214, 16.924], [0.412, 5.21, 22.014], [0.575, 1.98, 16.982], [0.519, 6.894, 17.994], [0.128, 0.738, 18.422], [2.163, 7.875, 20.91], [7.411, 5.211, 22.014], [2.464, 1.166, 14.229], [6.079, 5.403, 12.779], [7.412, 6.463, 20.431], [5.568, 8.277, 18.848], [9.161, 7.874, 20.912], [5.805, 2.624, 18.805], [7.41, 3.739, 20.626], [5.658, 2.623, 20.916], [0.41, 8.989, 20.627], [9.16, 4.063, 22.442], [7.413, -0.042, 22.02], [7.409, 1.212, 20.439], [5.476, 7.661, 14.816], [0.411, -0.042, 22.021], [5.666, 9.311, 22.442], [2.161, 4.061, 22.444], [2.25, 5.044, 13.495], [8.84, -0.129, 18.203], [7.414, 8.992, 20.623], [4.088, 5.027, 14.5], [6.915, 6.103, 15.978], [2.123, 9.613, 12.85], [5.656, 1.255, 22.393], [10.379, 7.654, 16.304], [2.16, 6.503, 22.382], [9.341, 8.69, 14.941], [5.661, 6.506, 22.384], [3.91, 5.211, 22.012], [4.214, 1.127, 12.916], [3.908, 3.738, 20.624], [9.159, 9.31, 22.445], [9.163, 1.253, 22.393], [2.111, 2.367, 15.855], [9.966, 8.297, 13.193], [5.935, 9.397, 15.665], [2.159, 1.251, 22.395], [7.527, 8.766, 18.379], [5.659, 4.065, 22.438], [3.602, 9.323, 18.418], [9.257, 7.788, 18.817], [6.259, -0.169, 17.529], [2.159, 2.62, 20.919], [0.411, 6.462, 20.429], [3.912, 6.463, 20.429], [2.164, 9.309, 22.44], [5.777, 0.37, 11.981], [9.164, 6.504, 22.386], [2.063, 0.115, 18.281], [5.08, 6.035, 16.82], [0.411, 1.211, 20.437], [2.397, 6.973, 13.943], [7.484, 8.114, 16.512], [9.159, 2.623, 20.918], [3.684, 7.028, 15.527], [3.908, 1.212, 20.437], [5.664, 7.875, 20.91], [7.589, 2.029, 16.215], [3.913, -0.042, 22.02], [3.916, 8.991, 20.626], [9.148, 2.442, 18.686], [7.238, 1.555, 18.117], [0.411, 3.738, 20.627], [3.919, 8.885, 16.502], [9.473, 3.868, 16.867], [3.479, 3.192, 16.868], [7.07, 1.456, 14.446], [1.408, 3.787, 14.779], [3.812, 4.904, 18.072], [5.259, 0.506, 14.668], [9.859, 3.272, 11.985], [0.3, 10.191, 14.932], [1.101, 7.898, 12.333]]}, "run_times": ["melt and quench of 2 cells with the learned potential PET-MAD, 64 runs (154 atoms): 2,175 to 4,203 s each on 4 vCPUs (AMD EPYC, Intel Xeon).", "r²SCAN relaxation, 128 runs (154 atoms): 75 to 1,168 s each on 16 vCPUs (AMD EPYC, Intel Xeon).", "HSE06 single point, 4 runs (154 atoms): 345 to 671 s each on 16 vCPUs (AMD EPYC, Intel Xeon)."]}